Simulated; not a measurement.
{"formula": "HfZrTiZn", "space_group": "P4mm", "property": "relaxed structure and formation energy", "method": {"name": "r²SCAN", "program": "dft", "known_error": "On alloys and other crystals with few anions or none in our tests, it missed measured formation enthalpies by 0.05 eV per atom and volumes by 1.5% on average. Its competing phases and elements may have used any of our builds. Put on one zero, their energies agreed within 0.13 meV per atom in nine of ten, but about one magnetic run in fifty ended in another state."}, "notes": ["A learned potential took the relaxation's first steps, and DFT finished it. No distortion of lower symmetry was looked for, except any that an order of spins or orbitals brings, so the crystal may be unstable against one.", "The values with spin–orbit coupling rest on a further run, with no atom moved. All the others leave it out.", "The hull is built from a list of measured and predicted phases of these elements, in the same method. Most of those were relaxed by a learned potential and then loosely by DFT, which in a few left the potential's cell as it was.", "In our tests the cohesive energies of 22 transition metals missed by 0.4 eV per atom on average, and a compound carries its elements' errors in proportion.", "The states at the Fermi level are averaged over about 0.1 eV.", "Our list of phases has no other structure of this formula, so none was compared."], "structure": {"cell": {"a": 3.13, "c": 7.831}, "sites": [["Hf", "1a", 0, 0, 0], ["Zr", "1b", 0.5, 0.5, 0.2915], ["Ti", "1b", 0.5, 0.5, 0.7456], ["Zn", "1a", 0, 0, 0.5399]], "relaxed_in": "r²SCAN", "before_relaxation": {"source": "a calculated one from the Alexandria database", "space_group": "P4mm", "cell": {"a": 3.119, "c": 7.958}, "sites": [["Hf", "1a", 0, 0, 0], ["Zr", "1b", 0.5, 0.5, 0.2892], ["Ti", "1b", 0.5, 0.5, 0.7476], ["Zn", "1a", 0, 0, 0.5377]]}}, "values": {"formation_energy_eV_per_atom": -0.113, "energy_above_hull_meV_per_atom": 55, "cohesive_energy_eV_per_atom": 4.67, "band_gap_eV": 0.0, "states_at_fermi_level_per_eV_per_atom": 0.95, "unenhanced_sommerfeld_coefficient_mJ_per_K2_per_mol_of_atoms": 2.25, "density_g_per_cm3": 8.29, "volume_Å3_per_atom": 19.18, "magnetic_order": "none", "formation_energy_with_spin_orbit_eV_per_atom": -0.118, "band_gap_with_spin_orbit_eV": 0.0, "states_at_fermi_level_with_spin_orbit_per_eV_per_atom": 0.91, "dimensions_of_bonding": 3, "is_polar": true, "nearest_neighbours_Å": {"Ti–Zn": 2.74, "Zr–Zn": 2.95, "Hf–Ti": 2.98}, "neighbours": {"Hf": "4 Ti at 2.98 Å, 4 Hf at 3.13 Å and 4 Zr at 3.18 Å", "Zr": "4 Zn at 2.95 Å, 4 Zr at 3.13 Å, 4 Hf at 3.18 Å and 1 Ti at 3.56 Å", "Ti": "4 Zn at 2.74 Å, 4 Hf at 2.98 Å, 4 Ti at 3.13 Å and 1 Zr at 3.56 Å", "Zn": "4 Ti at 2.74 Å, 4 Zr at 2.95 Å and 4 Zn at 3.13 Å [distorted cuboctahedron]"}, "shortest_distances_of_other_pairs_Å": {"Hf–Zn": 3.6}, "lowest_mixture_of_other_formulas": [{"formula": "ZrZn", "space_group": "Pm-3m", "share_of_atoms": 0.4, "formation_energy_eV_per_atom": -0.322, "structure_is_from": "the Materials Project"}, {"formula": "HfTi2", "space_group": "P6/mmm", "share_of_atoms": 0.375, "formation_energy_eV_per_atom": -0.017, "structure_is_from": "OQMD"}, {"formula": "Hf2Zn", "space_group": "I4/mmm", "share_of_atoms": 0.15, "formation_energy_eV_per_atom": -0.202, "structure_is_from": "the Materials Project"}, {"formula": "HfZr2", "space_group": "P6/mmm", "share_of_atoms": 0.075, "formation_energy_eV_per_atom": -0.03, "structure_is_from": "OQMD"}], "energy_above_that_mixture_meV_per_atom": 55}, "notes_on_the_results": {"notes": ["The formation energy is relative to hcp Hf, ω-Zr (lower in r²SCAN than its usual form), ω-Ti (lower in r²SCAN than its usual form) and hcp Zn.", "No lower state came from starting with parallel or opposed spins."]}, "run_times": {"relaxation_and_ground_state": ["The learned potential PET-MAD, first guess at the structure, which DFT may not use (4 atoms): 16 s on 4 vCPUs (AMD EPYC).", "r²SCAN single point, 16 runs: from 6 s (4 atoms, 384 k-points, light settings) to 31 s (8 atoms, 256 k-points, spin-polarised, light settings) on 4 vCPUs (AMD EPYC), summing to 3.8 min.", "r²SCAN relaxation (4 atoms, 486 k-points, 6 steps): 18 s on 4 vCPUs (AMD EPYC).", "r²SCAN relaxation (4 atoms, 2,700 k-points, 6 steps): 20 s on 16 vCPUs (AMD EPYC).", "r²SCAN single point with band energies (4 atoms, 588 k-points, bands at 270 k-points): 16 s on 4 vCPUs (AMD EPYC).", "r²SCAN single point with density of states (4 atoms, 2,000 k-points): 18 s on 4 vCPUs (AMD EPYC).", "r²SCAN+SOC single point with density of states (4 atoms, 2,000 k-points): 20 s on 16 vCPUs (AMD EPYC).", "Together these used 30 vCPU-minutes."]}}